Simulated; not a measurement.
{"material": "P-6m2 NbN(10-10) on F-43m NiMnSb(100)", "family": "joints between two conductors", "design": {"substrate": "NiMnSb", "film": "NbN P-6m2", "fit": 1}, "method": "One abrupt interface between two stoichiometric slabs in vacuum, at 0 K, with the film strained to the substrate. Indices are on the axes of each space group's standard setting. Each crystal was relaxed beforehand in r²SCAN+rVV10 in VASP. The learned potential PET-MAD ranked its faces and endings, and with D3 chose the arrangement, and but for magnetic metals and some other magnets set the film's thinning and inner displacements and each slab's far face, which DFT holds as they are. r²SCAN+rVV10 in our DFT code (PAW, 480 eV, dipole correction) relaxed up to 6 Å on each side of the interface, and the same atoms of each slab alone, for up to three pairs of endings. The values are those of the pair with the highest work of separation less the cost of its two cuts, which is the potential's less what the bare slabs gain in DFT.", "check_against_measurements": {"summary": "The works were compared with published values for 30 pairs. The 6 pairs of solid elements, whose values rest on estimated surface energies, were 0.27 J/m² off (root mean square), but the 24 of a metal on a carbide, nitride or boride, mostly measured as liquid drops and then raised by 28% (the median by which the solid metals' calculated surface energies exceed their liquids' measured surface tensions), were 1.3 J/m² too high on average, and their differences hardly beat predicting none (1.15 against 1.26 J/m²). The work functions of 41 faces, nearly all of elements, were 0.31 eV off, and 0.11 eV too low on average. Works between other compounds, and the distance, are unchecked. About a fifth of the library was added after this comparison: most of its magnets, ordered alloys and semimetals, every crystal of over 24 atoms, and those with Pr, Nd or a noble gas.", "properties": {"work of separation": {"bar": "missed, with an error in a change of 1.18 J/m², against a bar of 0.45 and 1.44 for predicting no change", "least_change_taken_as_resolved": "1.45 J/m²"}, "contact potential": {"bar": "missed, with an error in a change of 0.41 eV, against a bar of 0.30 and 0.82 for predicting no change", "least_change_taken_as_resolved": "0.45 eV"}}}, "warnings": ["r²SCAN often makes a magnetic metal's moments too large, as it may NiMnSb's.", "Nothing tests how far the two crystals would react in time, or whether this interface could be grown. Other faces, endings or oxygen contents can give very different values."], "substrate": {"formula": "NiMnSb", "space_group": "F-43m", "lattice_lengths_A": [5.867, 5.867, 5.867], "face": "(100)", "cells_in_the_ending": 1, "outer_planes_before_relaxing": "Ni, MnSb at 1.5 Å, Ni at 2.9 Å", "on_the_relaxed_bare_face": "each element's outermost atom lies at a depth of 0.0 Å for Ni, 1.3 Å for Sb and 1.4 Å for Mn", "bare_work_function_eV": 3.87}, "film": {"formula": "NbN", "space_group": "P-6m2", "lattice_lengths_A": [2.948, 2.948, 2.873], "face": "(10-10)", "cells_in_the_ending": 1, "outer_planes_before_relaxing": "N, Nb at 0.9 Å, N at 2.6 Å", "on_the_relaxed_bare_face": "each element's outermost atom lies at a depth of 0.0 Å for N and 0.6 Å for Nb", "note": "The lattice lengths are the unstrained crystal's, and the bare levels the strained film's.", "bare_work_function_eV": 5.5}, "fit": "2 cells of NbN(10-10) on 1 of NiMnSb(100), with [1-21-3] along [01-1], in 17.2 Å² and 32 atoms; the film is strained by +2.1% and −0.5% in the plane and −0.3% along its normal", "values": {"work_of_separation_J_per_m2": 2.6, "shortest_distance_across_A": 2.03, "contact_potential_eV": 1.63}, "standard_errors": {}, "definitions": {"work_of_separation_J_per_m2": "The energy to part the interface into two relaxed slabs, with the film still strained.", "shortest_distance_across_A": "The shortest distance between an atom of the substrate and one of the film.", "contact_potential_eV": "The film's work function less the substrate's, on the bare faces that join."}, "search": ["the learned potential PET-MAD, with D3's dispersion, relaxed 32 placings of 2 pairs of endings, and has a work of separation of 3.06 J/m² for this one", "NiMnSb ends, before relaxing and in one cell of its face, in Ni, MnSb at 1.5 Å, Ni at 2.9 Å", "NbN ends, before relaxing and in one cell of its face, in N, Nb at 0.9 Å, N at 2.6 Å", "the potential has no spin, and was given Ti in place of Mn", "in the search, magnetic NiMnSb kept its bulk's structure throughout"], "other_endings": ["in the same DFT with NiMnSb ending in MnSb, Ni at 1.5 Å, MnSb at 2.9 Å, which ranks 0.98 J/m² behind: contact potential +1.17 eV and work of separation 1.68 J/m², with a bare work function of 4.34 eV for NiMnSb and N–Mn nearest across (its joined cell's furthest atom, of N, moved 0.19 Å)"], "bonding": "shortest distance across 2.03 Å (N–Ni, the film's atom first); contacts within 1.17 times their covalent radii and 0.7 Å of both atoms' shortest: N–Ni 11.6 per nm² at 2.03 Å, Nb–Ni 11.6 per nm² at 2.63 Å", "magnetism": ["bulk NiMnSb is ferromagnetic, with 3.9 µB on Mn and 4.0 µB for each formula unit, which came lowest from 9 collinear starts in VASP's r²SCAN before it was relaxed, by 77 meV for each magnetic atom; longer and non-collinear orders weren't tried, and the real crystal's may differ", "in our DFT code's spheres, which differ from VASP's, its magnetic atoms nearest the interface have 3.9 µB on Mn, against 3.9 µB on Mn at the bare face; inside the slab they have 3.8 µB on Mn", "with spins started as in the bulk, the joined cell has 16.5 µB, and its parts 17.0"], "moments_of_the_structures_atoms_bohr_magnetons": [4.1, -0.09, 0.12, 3.85, -0.06, 0.22, 3.84, -0.06, 0.2, 3.94, -0.05, 0.16, 0.0, 0.0, -0.0, 0.0, 0.0, 0.0, -0.0, -0.0, -0.01, 0.0, 0.0, 0.0, 0.0, 0.0, 0.0, 0.0, 0.0, 0.0, -0.01, 0.0], "structure": {"cell_A": [[4.148, 0.0, 0.0], [0.0, 4.148, 0.0], [0.0, 0.0, 35.84]], "symbols": "Mn Sb Ni Mn Sb Ni Mn Sb Ni Mn Sb Ni Nb N Nb N Nb N Nb N Nb N Nb N Nb N Nb N Nb N Nb N", "substrate_atoms": 12, "positions_from_the_learned_potential_A": [[0.0, 0.0, 6.61], [2.07, 2.07, 6.61], [-0.0, 2.07, 8.07], [2.07, 2.07, 9.54], [0.0, 0.0, 9.54], [2.07, -0.0, 11.01], [0.0, 0.0, 12.47], [2.07, 2.07, 12.47], [-0.0, 2.07, 13.94], [2.07, 2.07, 15.41], [0.0, 0.0, 15.41], [2.07, -0.0, 16.87], [3.11, 3.12, 29.23], [1.03, 3.12, 28.41], [2.07, 0.01, 26.72], [4.14, 0.01, 25.87], [3.11, 3.12, 24.17], [1.03, 3.12, 23.32], [2.07, 0.0, 21.62], [4.15, 0.01, 20.77], [1.04, 1.04, 19.06], [1.11, 3.16, 18.34], [1.03, 1.05, 29.23], [3.11, 1.04, 28.41], [4.14, 2.08, 26.72], [2.07, 2.08, 25.87], [1.03, 1.04, 24.17], [3.11, 1.04, 23.32], [4.15, 2.08, 21.63], [2.07, 2.08, 20.78], [3.11, 3.12, 19.06], [3.04, 1.0, 18.34]], "relaxed_positions_A": [[0.0, 0.0, 6.61], [2.07, 2.07, 6.61], [0.0, 2.07, 8.07], [2.07, 2.07, 9.54], [0.0, 0.0, 9.54], [2.07, 0.0, 11.01], [-0.0, 0.0, 12.48], [2.07, 2.07, 12.47], [-0.0, 2.07, 13.94], [2.07, 2.07, 15.45], [-0.0, 0.0, 15.38], [2.07, 0.0, 16.86], [3.11, 3.12, 29.22], [1.03, 3.12, 28.4], [2.07, 0.0, 26.71], [4.14, 0.01, 25.85], [3.11, 3.11, 24.16], [1.04, 3.11, 23.31], [2.07, 0.0, 21.61], [4.15, 0.0, 20.76], [1.04, 1.04, 19.04], [1.11, 3.16, 18.35], [1.04, 1.05, 29.22], [3.11, 1.04, 28.4], [4.14, 2.08, 26.71], [2.07, 2.08, 25.85], [1.03, 1.04, 24.16], [3.11, 1.04, 23.31], [4.15, 2.08, 21.61], [2.07, 2.08, 20.76], [3.11, 3.11, 19.04], [3.04, 0.99, 18.35]], "largest_force_eV_per_A": 0.027}, "run_times": ["structure search with the learned potential PET-MAD and D3 (32 atoms): 71 s on 16 vCPUs (Intel Xeon).", "r²SCAN+rVV10 relaxation of a slab in our DFT code, 5 runs (12 to 32 atoms): 35 to 315 s each on 16 vCPUs (AMD EPYC, Intel Xeon).", "r²SCAN+rVV10 single point of a slab in our DFT code (32 atoms): 1,419 s on 16 vCPUs (Intel Xeon).", "r²SCAN+rVV10 single point of a slab in our DFT code, 4 runs (12 to 32 atoms): 22 to 510 s each on 16 vCPUs (AMD EPYC, Intel Xeon)."]}